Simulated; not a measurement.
{"formula": "Y3Pd2Ga3Ge", "space_group": "P-62m", "property": "optical response and colour of a metal", "method": {"name": "r²SCAN", "program": "dft", "known_error": "In our tests on 21 metals, its reflectance near 633 nm missed the measured one by 4 percentage points in the median, but by 19 to 28 in copper, TiN and AuAl₂, and in an earlier test by 38 in VN."}, "notes": ["The spectrum is that of independent particles, without local fields or spin–orbit coupling. The free electrons' damping isn't calculated, but taken as 0.1 eV. The transitions between bands are smeared by 0.1 eV, and their lifetimes, which would smooth peaks and dips, are left out.", "A reflectance is a flat surface's at normal incidence, and the colour is that of its mirror reflection in daylight. They and ε are means over polarisations. The film is free-standing and has that mean ε, and the sunlight is AM1.5G. The sphere is far smaller than the wavelength, and a value for a range is a mean over photon energy. The dip is the lowest clear local minimum from 390 to 750 nm, and its place is only rough.", "The lowest plasmon is taken as the first energy at which ε₁ rises through zero with an ε₂ under 2, or under 5 if that zero is sharp. The strongest peak of energy loss can lie far higher. Over 8 eV ε₁ often grazes zero, so the plasmon can be many eV wide, and another zero could have counted. Its energy hasn't been tested against measurement."], "structure": {"cell": {"a": 7.415, "c": 3.786}, "sites": [["Y", "3f", 0.3947, 0, 0], ["Pd", "2d", "1/3", "2/3", 0.5], ["Ga", "3g", 0.7297, 0, 0.5], ["Ge", "1a", 0, 0, 0]], "relaxed_in": "r²SCAN", "starting_structure": "a calculated one from the Open Quantum Materials Database"}, "values": {"unscreened_plasma_energy_of_free_electrons_eV": 3.32, "least_unscreened_plasma_energy_over_polarisations_eV": 2.85, "polarisation_of_plasmon_and_onset": "along c", "lowest_plasmon_eV": 13.81, "interband_onset_eV": null, "reflectance_percent": {"450 nm": 47, "550 nm": 57, "633 nm": 62, "650 nm": 62}, "permittivity_at_633_nm": {"ε1": -4.6, "ε2": 25}, "dip_in_reflectance": {"wavelength_nm": 450, "reflectance_percent": 47}, "interband_ε2": {"0.5 eV": 64, "0.75 eV": 43, "1 eV": 29, "1.25 eV": 23, "1.5 eV": 45, "2 eV": 24, "3 eV": 17, "5 eV": 7.3}, "plasmonic_quality_−ε1/ε2_at_633_nm": 0.19, "colour_CIELAB": {"L*": 81, "a*": 1, "b*": 9, "C*": 9}, "sunlight_absorbed_by_an_opaque_piece_percent": 41, "daylight_through_a_10_nm_film_percent": 23, "width_of_hyperbolic_range_eV": 0.0, "absorption_of_a_small_sphere_in_water_um2_per_um3": {"400 to 700 nm": 15, "700 to 1350 nm": 3.7}, "mean_interband_ε2_from_800_to_2500_nm": 37}, "ground_state": {"method": "r²SCAN", "program": "dft", "energy_above_hull_meV_per_atom": 107, "magnetic_order": "none"}, "notes_on_the_results": {"notes": ["The free electrons' plasma energy is 3.32 eV (2.8 across c and 4.1 along c). The plasmon is given for light polarised along c, where the crystal conducts best. That polarisation's ε₁ first rises through zero at 1.10 eV, but with an ε₂ of 23 that is too damped to count as a plasmon. The lowest zero that is sharp, or has little loss, is the plasmon at 13.81 eV.", "Up to 8 eV, the mean ε₂ of the transitions between bands has local peaks of 68 at 0.4 eV and 45 at 1.5 eV. For light polarised along c, the ε₂ of the transitions between bands is already over 1 at 0.3 eV, the lowest energy that is looked at, so no onset is given. A clear window, in which it stays under 1 just above the plasmon, is looked for only where the plasmon lies under 5 eV.", "At 633 nm, depending on the polarisation, it reflects 59% across c and 68% along c, a contrast of 9 points.", "The absorption of a small sphere of it in water has no strong, clear peak between 0.5 and 5 eV, but rises to 74 μm² per μm³ by 5 eV. The sphere's plasmon needs ε₁ near −3.5 and a small ε₂.", "From 0.38 eV to 1.09 eV, ε₁ is negative for one polarisation and positive for another, and that is the widest of several such stretches. But to count as hyperbolic it has to be larger in size than ε₂ in both, and no such range is 0.05 eV wide. Within that stretch it comes nearest at 0.68 eV, where ε is 8.5 + 45i across c and −26 + 57i along c."]}, "run_times": {"this_property": ["r²SCAN single point with independent-particle optics (9 atoms, 432 k-points, 142 bands, k·p interpolation between the k-points): 3.0 min on 4 vCPUs (Intel Xeon)."]}}